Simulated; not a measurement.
{"formula": "ZnTiF6", "space_group": "Fm-3m", "property": "refractive index and optical absorption", "method": {"name": "r²SCAN by independent particles, moved to HSE06's gap, without excitons, local fields, phonons or spin–orbit coupling", "program": "dft", "known_error": "In our tests on 54 crystals with direct gaps over 1.2 eV, it missed the refractive index measured below the gap by 3% on average, while Abbe numbers were about a quarter too high, and absorption near the edge was often only half the measured."}, "notes": ["The onsets share the error of HSE06's gap. We have no test on such crystals, and in our tests on other compounds of early transition metals HSE06 was usually wider than the measured gap, mostly an edge of absorption, by 0.4 to 1.0 eV.", "The remaining notes are on the crystal's structure and ground state.", "The gap of a halide in r²SCAN is typically 25 to 35% too narrow, by our tests."], "caution": "The crystal's structure or ground state is in some doubt; see the notes after the results.", "values": {"refractive_index_at_long_wavelengths": 1.51, "electronic_permittivity": 2.28, "refractive_index_at_589_nm": 1.52, "abbe_number": 49, "onset_of_direct_absorption_at_1_per_μm_eV": 6.68, "onset_above_band_gap_eV": 0.0, "onset_of_direct_absorption_at_10_per_μm_eV": 7.52, "direct_absorption_at_589_nm_per_μm": 0, "efficiency_of_an_ideal_solar_cell_0.5_μm_thick_by_direct_absorption_percent": 0.0}, "structure": {"cell": {"a": 7.756}, "sites": [["Zn", "4a", 0, 0, 0], ["Ti", "4b", 0.5, 0.5, 0.5], ["F", "24e", 0.2591, 0, 0]], "relaxed_in": "r²SCAN", "starting_structure": "a calculated one from the Open Quantum Materials Database"}, "ground_state": {"method": "r²SCAN", "program": "dft", "energy_above_hull_meV_per_atom": 8, "magnetic_order": "none"}, "notes_on_the_results": {"notes": ["Every transition is moved up by 1.94 eV, which makes the least direct gap 6.68 eV, as in HSE06. That is also its band gap.", "The transition across r²SCAN's least direct gap, at L, is weak: its Kane energy 2|p|²/m is 0.12 eV, as a mean over polarisations. That is summed over the 2 transitions within about 0.03 eV of the lowest. The first transition at that point whose mean Kane energy is 1 eV or more lies 1.08 eV higher.", "Up to 14 eV, the mean ε₂, smoothed by 0.1 eV, has 5 peaks, of which the lowest in energy and the most prominent are 0.35 at 6.9 eV, 7.3 at 7.9 eV, 2.7 at 9.3 eV and 1.7 at 12.8 eV.", "The remaining notes are on the crystal's structure and ground state.", "The crystal lies 8 meV per atom above another structure of this formula, one from the Materials Project in space group R-3."]}, "run_times": {"this_property": ["HSE06 single point (8 atoms, 4×4×4 k-mesh): 7 s on 16 vCPUs (AMD EPYC).", "r²SCAN single point with independent-particle optics (8 atoms, 5×5×5 k-mesh, 64 bands, k·p interpolation between the k-points): 11 s on 4 vCPUs (AMD EPYC).", "r²SCAN single point with independent-particle optics (8 atoms, 5×5×5 k-mesh, 1 k-point for the optics, 22 empty bands): 5 s on 4 vCPUs (AMD EPYC).", "Together these used 2.9 vCPU-minutes."]}}